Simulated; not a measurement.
{"formula": "Ga7S10", "space_group": "R32", "property": "vacancy", "of": {"defect": "S vacancy", "site": ["S", "9e", 0.1835, 0, 0.5], "charge": 0}, "method": {"name": "r²SCAN supercell, relaxed in a fixed cell", "program": "dft", "known_error": "In 25 pure metals the vacancy's energy was 0.3 eV from the measured one on average and up to 1.1 eV off, and five vacancies other than O's in compounds with a gap were 0.2 to 1.1 eV too low; no alloy or metallic compound was checked, and of magnetic compounds only two oxides, whose O vacancies were 0.3 and 0.9 eV too high."}, "notes": ["It is in a supercell of 68 atoms that repeats every 12.9 Å.", "In the compound the chemical potential of S is at most its element's, and wherever it is lower, the vacancy costs less by as much.", "Only the neutral defect was calculated, though in a crystal with a gap a charged one may cost less.", "An element's sites are numbered in the order in which the structure lists them.", "The remaining notes are on the crystal's structure and ground state.", "The gap in r²SCAN is typically 20 to 30% too narrow, by our tests."], "structure": {"cell": {"a": 12.852, "c": 16.15}, "sites": [["Ga", "6c", 0, 0, 0.0759], ["Ga", "18f", 0.0073, 0.4177, 0.7498], ["Ga", "18f", 0.0781, 0.1937, 0.2732], ["S", "6c", 0, 0, 0.3257], ["S", "9d", 0.5796, 0, 0], ["S", "9e", 0.1835, 0, 0.5], ["S", "18f", 0.0322, 0.4632, 0.3889], ["S", "18f", 0.0638, 0.8754, 0.1338]], "relaxed_in": "r²SCAN", "starting_structure": "a guess, made by putting other elements into another crystal's structure, and relaxing or resizing it with learned potentials"}, "values": {"formation_energy_with_its_atom_put_in_its_element_eV": 1.7, "the_same_with_no_atom_moved_eV": 2.62, "element_as": "orthorhombic S₈ (space group Fddd)", "change_of_net_moment_muB": 0.0}, "ground_state": {"method": "r²SCAN", "program": "dft", "energy_above_hull_meV_per_atom": 5, "magnetic_order": "none"}, "notes_on_the_results": {"notes": ["Of the sites that DFT relaxed, the cheapest is S3.", "Relaxing moves the nearest atoms: 2 Ga by 0.19 Å inwards. The only distance that shortens by 0.4 Å or more, to under 3.6 Å, is Ga–Ga, from 3.29 to 2.52 Å.", "The crystal's gap in r²SCAN is 2.69 eV, and the vacancy leaves no level deep in it, and no free electrons or holes. Its empty levels lie down to about 0.2 eV under the conduction band, and its filled levels lie in the valence band or near it, so any electrons that it frees lie that low, which doesn't rule out a deep donor.", "A learned potential (PET-OMat) gave DFT its first guesses, and found no other low minimum by pushing the atoms around this vacancy. From the undistorted crystal, DFT reached the same energy. Also relaxed: S2, 0.65 eV higher (its largest move is Ga's 0.40 Å and its shortest new contact is Ga–Ga at 2.87 Å); S5, 0.75 eV higher (its largest move is Ga's 1.31 Å and its shortest new contact is Ga–S at 2.45 Å). Further sites were relaxed only with that potential, which puts S4 and S1 higher, though it can misrank them."]}, "run_times": {"this_property": ["The learned potential PET-OMat, relaxations of a supercell with a vacancy (67 atoms, 5 defect positions): 98 s on 16 vCPUs (AMD EPYC).", "r²SCAN relaxation in a fixed cell, 7 runs (4 k-points): from 16 s (67 atoms, 6 steps) to 44 s (67 atoms, 15 steps) on 16 vCPUs (AMD EPYC), summing to 2.9 min.", "r²SCAN single point, 16 runs (67 atoms): from 11 s (4 k-points) to 30 s (4 k-points, spin-polarised) on 16 vCPUs, summing to 5.7 min.", "r²SCAN single point, 2 runs (34 atoms): 18 s (2×2×2 k-mesh) and 34 s (32 k-points) on 4 vCPUs (AMD EPYC).", "Together these used 2.8 vCPU-hours.", "Its runs, timed or not, include those on the perfect crystal, but not any shared ones behind its element's energy."]}}